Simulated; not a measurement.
{"formula": "Ag2AuPS4", "space_group": "Fmm2", "property": "piezoelectric response", "method": {"name": "r²SCAN, from the Berry phases and stresses of strained cells, the Born charges and the vibrations at Γ, at 0 K", "program": "dft", "known_error": "In our tests of r²SCAN on three crystals like wurtzite, d₃₃ was 2 to 20% from the measured one, and a soft crystal's coefficients, or those whose electrons' and atoms' parts largely cancel, can be much further off."}, "notes": ["The values leave out spin–orbit coupling.", "The remaining notes are on the crystal's structure and ground state.", "r²SCAN puts Cu's and Ag's filled d levels too high, so such a compound's gap is typically 0.6 to 1.1 eV too narrow, and can close."], "caution": "Some of these results are doubtful; see the notes after them.", "structure": {"cell": {"a": 7.624, "b": 8.715, "c": 10.742}, "sites": [["Ag", "8b", 0.25, 0.25, 0], ["Au", "4a", 0, 0, 0.1752], ["P", "4a", 0, 0, 0.7515], ["S", "8c", 0, 0.2011, 0.8431], ["S", "8d", 0.2063, 0, 0.6175]], "relaxed_in": "r²SCAN", "starting_structure": "a calculated one from the Alexandria database"}, "values": {"largest_longitudinal_e_C_per_m2": null, "largest_longitudinal_d_pC_per_N": null, "largest_shear_d_pC_per_N": null, "size_of_hydrostatic_d_pC_per_N": null, "largest_longitudinal_g_mV_m_per_N": null, "largest_thickness_coupling_k2_percent": null, "largest_shear_thickness_coupling_k2_percent": null, "largest_clamped_film_e31f_C_per_m2": null, "largest_harvesting_figure_GPa": null, "e_C_per_m2": null, "d_pC_per_N": null}, "ground_state": {"method": "r²SCAN", "program": "dft", "energy_above_hull_meV_per_atom": 59, "magnetic_order": "none"}, "notes_on_the_results": {"notes": ["No reliable coefficients were found. The lowest vibration at Γ has a frequency of 18i cm⁻¹, which is within its error of zero, so the calculation can't tell whether the crystal would distort. That vibration's kinetic energy is 66% Ag, 17% S and 17% Au."]}, "run_times": {"this_property": ["r²SCAN DFPT Γ-point phonons, permittivity and Born charges with their ground state (8 atoms, 105 k-points, further k-points of its own for the field's response): 54 s on 16 vCPUs (Intel Xeon).", "r²SCAN DFPT Γ-point phonons with their ground state (8 atoms, 384 k-points): 78 s on 16 vCPUs (Intel Xeon).", "Together these used 35 vCPU-minutes."]}}